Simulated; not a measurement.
{"formula": "AgAsSe", "space_group": "P2_1", "property": "band gap", "method": {"name": "HSE06, without phonons or spin–orbit coupling", "program": "dft", "known_error": "In our tests HSE06 closed several narrow gaps, of up to 0.3 eV, and an optical one of 0.75 eV. A zero can also be false where the real crystal has a lower symmetry."}, "notes": ["The calculation keeps the crystal's symmetry, so it could miss a gap that needs orbitals or charges to order, or atoms to pair.", "The remaining notes are on the crystal's structure and ground state.", "r²SCAN puts Cu's and Ag's filled d levels too high, so such a compound's gap is typically 0.6 to 1.1 eV too narrow, and can close."], "caution": "The crystal's structure or ground state is in some doubt; see the notes after the results.", "structure": {"cell": {"a": 4.782, "b": 3.822, "c": 7.853, "beta": 90.83}, "sites": [["Ag", "2a", 0.1452, 0, 0.3898], ["As", "2a", 0.329, 0.1382, 0.9854], ["Se", "2a", 0.3526, 0.2912, 0.6868]], "relaxed_in": "r²SCAN", "starting_structure": "a calculated one from the Alexandria database"}, "values": {"band_gap_eV": 0.0}, "ground_state": {"method": "r²SCAN", "program": "dft", "energy_above_hull_meV_per_atom": 84, "band_gap_eV": 0.0, "magnetic_order": "none"}, "notes_on_the_results": {"notes": ["The bands touch, cross or nearly do, so any gap is under 0.05 eV.", "The band edges aren't followed once the gap has closed, so how far the bands overlap or have crossed is unknown.", "The remaining notes are on the crystal's structure and ground state.", "Another structure of this formula, one from the Materials Project in space group Pnma, lies 53 meV per atom below the crystal."]}, "run_times": {"this_property": ["HSE06 single point with band energies (6 atoms, 96 k-points, bands at 5 k-points): 28 s on 16 vCPUs (AMD EPYC).", "HSE06 single point (6 atoms, 96 k-points): 51 s on 16 vCPUs (AMD EPYC).", "Together these used 21 vCPU-minutes."]}}